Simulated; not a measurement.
{"film": "amorphous In–Ga–Zn oxide (In:Ga:Zn = 2:1:3)", "defect": "one added H", "series": "Added H atoms in amorphous In–Ga–Zn oxide (In:Ga:Zn = 2:1:3), from site to site", "method": "Plane-wave PAW DFT in our DFT code, at the one k-point (¼, ¼, ¼) and at the film's own fixed lattice. r²SCAN found the structures, with the middle of a smooth cutoff at 330 eV in the searches and then at 540 eV. HSE06, DD-PBE0 and HISS are single points at those structures, at 510 eV. DD-PBE0 has 1/ε∞ = 0.26 of exact exchange, by the film's calculated ε∞, and HISS is a double range-separated hybrid. An even number of electrons was relaxed without spin, and then tested for a lower magnetic state in r²SCAN, but in the hybrids only at saddles with a narrow gap. \"HSE06, relaxed\" is no single point, but has each structure converged again in HSE06. At each charge DFT relaxed starting structures about the site, and for a full shell that stayed there a learned potential proposed more. The lowest form at the site was taken, which needn't be the lowest in the cell. Where hops were searched, it then settled, step by step, into any lower minimum that it reaches with its electrons kept, either over less than 0.2 eV or, if that minimum is no hop away, by a way no higher than its lowest hop. Values are for the settled form unless they say otherwise. H was searched throughout one sphere, of radius 3.5 Å about an O, so its forms lie at different places. At +1 it's a hydroxyl. At −1 it was searched as H⁻ on metal, and separately as a hydroxyl beside two electrons that metals trap within 4.2 Å of the H, and a level takes the lower of those in each method unless it says otherwise. That second search mostly began by drawing two metals together as the O between them made way. It had no learned potential, hops or settling, so how fast its form arises is unknown, and charge 0 wasn't started from it. A formation energy has the Fermi level at the conduction edge, counts O from ½O₂ and H from ½H₂ at rest, and has Kumagai and Oba's correction for a charge's images. A level (q/q′) is the Fermi level at which those charges tie. Levels are counted from the same method's conduction edge in the perfect cell, with its atoms at rest, so a negative one is in the gap and a positive one in the band. That edge is at Γ, from a 2×2×2 mesh. Electrons that spread over more than a quarter of the atoms are the band's, and give no value. Atoms' shares and charges, lengths and harmonic wavenumbers are r²SCAN's. A free energy adds the ideal gas and three modes for each atom that comes or goes, and no other change in the film's vibrations or edges. To see whether the glass itself had relaxed, each full shell's form was undone, with any missing O put back in the best of up to 25 holes. A form one hop away wasn't, and may include such a gain. It's the end of one of the lowest few hops, and others may end lower. In, Ga and Zn count as bonded to O within 2.65, 2.35 and 2.5 Å, and to H within 2.45, 2.2 and 2.25. A bond to O is broken or made if it passes that by 0.15 Å on both sides. Coordinates are in Å from the O, the vacant site, the H or the middle of two H.", "film's_making": "The film is modelled by 7 cubic, periodic and stoichiometric cells of 162 atoms, with no surface and no hydrogen of their own. A learned potential cooled each from a melt, at 10 K/ps from 1,900 to 700 K, at no pressure. 3 more of this film's cells were dropped for beginning to crystallise. r²SCAN relaxed the cells to zero pressure, though a cube keeps a shear stress of about 1 GPa, and aged them: it put a vacancy (neutral, and +2) or a proton at each O, or a hydride beside each metal atom, relaxed, undid that and relaxed again, and kept any form that was over 0.04 eV lower with no O–O or metal–metal bond. A wider search can still find lower ones. A sputtered or ALD film isn't made so, and its structure may differ.", "known_errors": "At 34 sites r²SCAN's search was repeated with twice the effort and another seed. Of their 60 forms, 49 kept their energy within 0.05 eV. Seven came out lower, by up to 0.4 eV (about 30% of r²SCAN's gap), and four higher, by up to 0.75. Forms in five compositions were relaxed again in cells eight times as large, in r²SCAN at the lower cutoff and with no new search. Some bare vacancies then gave their electrons to the band, and fell by 0.4 to 1.5 eV (30% of r²SCAN's gap or more), so the small cell can hold forms that a film wouldn't. They were all three neutral ones whose filled level lay within 0.3 eV of the conduction edge, three of 13 from there to 0.7, and seven of nine at +1 within 0.6, but none of 13 deeper forms. With electrons kept at the defect, 39 levels moved by 0.05 eV (root mean square; 4% of that gap), and 81 formation energies by 0.06, but 20 others, in which more than five atoms move over 0.5 Å, by 0.18 (15%). At the same structures, 16 r²SCAN levels differed in VASP by 0.04 eV, and 40 formation energies by 0.07 (root mean squares; 3 and 5% of the gap). From each method's conduction edge, 29 levels lay on average 0.57 eV higher in r²SCAN than in the RPA with G₀W₀'s edge, and 0.40 higher in HSE06 (19 and 14% of G₀W₀'s gap). DD-PBE0's and HISS's differed from the RPA's by 2 and 5% of it (root mean squares), though their gaps are 17% wider. Those tests were made before the hydroxyl was searched at −1. With about twice the starts its energy stayed within 0.05 eV at 17 of 24 sites, fell at six, by up to 0.3 eV (about 25% of r²SCAN's gap), and rose at one, by 0.4. A site then also starts from the whole cell's other minima, which lowered about one in eight, by a median of 0.3 eV and up to 1.2. Others may be missed by as much. In cells eight times as large, 20 forms with two electrons trapped beside one H were relaxed again too. Five of the nine whose filled level lay over r²SCAN's conduction edge or within 0.3 eV of it gave them to the band, but none of 11 deeper ones. With their electrons kept, their levels moved by 0.05 eV (root mean square; 3% of r²SCAN's gap). With the hydroxyl, 13 r²SCAN levels differed in VASP by 0.02 eV (2% of the gap), and 11 lay on average 0.57 eV over the RPA's, HSE06's 0.36 over, DD-PBE0's 0.04 under and HISS's 0.06 over (19, 12, 1 and 2% of G₀W₀'s gap). The correction for images puts its whole charge at the H, which by a model of two point charges lowers its level by about 0.02 eV.", "lab_check": "We found no measured thermodynamic level or formation energy of this defect in an amorphous film, so those and their trends with composition are unchecked. r²SCAN and HSE06 make H a shallow donor in crystalline ZnO, In₂O₃ and β-Ga₂O₃, as H or muonium is observed to be, while DD-PBE0 and HISS put its (+1/−1) level 0.3 eV under β-Ga₂O₃'s conduction edge. In dense amorphous InGaZnO₄ each method makes the lowest H⁺ stabler than the lowest H⁻ up to the conduction edge, in all eight cells, and in HSE06 no neutral atom was stable at any of 58 sites, as measured carriers and muons imply. A hydroxyl beside two trapped electrons, which was searched after that check, is stabler than the cell's lowest H⁺ at the edge in one of them in DD-PBE0 and HISS, and in none in r²SCAN or HSE06. With no bar set, H⁻'s filled level there (at the 50 or so sites where it stood out from the valence band) was on average 27% shallower in HSE06 than a measured state that grows with H but may be OH's, and 3 to 6% deeper in HISS and DD-PBE0. Five of hydrogen's harmonic wavenumbers in crystalline ZnO and In₂O₃ were 5.3% from measured ones in r²SCAN (root mean square, with the stretches' anharmonicity taken out), which just misses our bar of 5%. HSE06's gap of amorphous InGaZnO₄ is 21% under measured ones, and DD-PBE0's and HISS's are 8 to 9% over.", "cell": {"atoms": "In24 Ga12 Zn36 O90", "side_Å": 12.76, "film's_density_g/cm³": 6.06}, "site": "cell 7, site 80, an O that was chosen at random, apart from its cell's others", "cell's_gap_eV": {"r²SCAN": 1.11, "HSE06": 2.24, "DD-PBE0": 3.03, "HISS": 3.15, "HSE06, relaxed": 2.29}, "calculated_static_permittivity_in_the_correction": 14.4, "charges": [{"charge": "+1", "starting_structures": "52, of which 13 went to another place or bonding", "hydrogen_is": "a hydroxyl", "hydrogen": [{"nearest_O_Å": 0.987, "next_O_Å": 1.83, "between_those_O_Å": 2.77, "nearest_O's_metals": "Zn at 1.99 Å (4 O), Zn at 2.13 Å (4 O), Zn at 2.16 Å (5 O)", "Bader_charge_e": 0.59}], "from_the_chosen_site_Å": 1.99, "film's_change": {"furthest_move": "O by 0.57 Å", "move_over_0.5_Å": "1 O", "bonds_broken": "1 Zn–O"}, "atoms_within_3.5_Å_xyz": "H 0.00 0.00 0.00; O 0.33 -0.54 0.76; O 0.07 0.91 -1.59; Zn 2.19 -0.61 0.05; Zn -0.50 2.37 -0.50; Zn -0.41 -2.44 0.14; Zn -1.26 -0.57 2.22; O -0.45 -1.99 -1.75; Ga -0.48 -0.40 -2.70; O -2.07 -2.03 1.05; O 1.10 2.85 0.65; O 2.71 0.24 -1.61; O -2.83 0.42 1.45; O -0.74 1.35 2.91; In 1.26 1.82 2.55; Zn 1.70 1.88 -2.35; Ga -3.33 -0.98 -0.10", "H's_wavenumbers_cm⁻¹": [3308, 1002, 954], "formation_energy_eV": {"r²SCAN": -1.0, "HSE06": -0.86, "DD-PBE0": -0.52, "HISS": -0.58, "HSE06, relaxed": -0.82}, "of_which_the_images'_correction_in_r²SCAN_eV": 0.1, "to_add_for_a_free_energy_eV": {"for its H, against 0.05 bar of H₂": {"250 °C": 0.57}}}, {"charge": "0", "searched_without": "any start from the hydroxyl beside trapped electrons, which with one electron may be a form too, and the lowest", "starting_structures": "2, of which 1 trapped their charge elsewhere in the film and 1 gave electrons to the conduction band", "no_form": "r²SCAN found none here, and the hybrids weren't tried."}, {"charge": "−1", "searched_as": "H⁻ on metal", "starting_structures": "45, of which 5 went to another place or bonding and 8 gave electrons to the conduction band", "hydrogen_is": "H on metal", "hydrogen": [{"nearest_O_Å": 2.469, "its_metals": "Ga at 1.55 Å (3 O), Zn at 1.89 Å (4 O)", "Bader_charge_e": -0.39}], "from_the_chosen_site_Å": 1.23, "film's_change": {"furthest_move": "O by 1.88 Å", "move_over_0.5_Å": "5 O, 1 Ga and 1 Zn", "bonds_broken": "2 Ga–O and 2 Zn–O", "bonds_made": "2 In–O, 1 Ga–O and 1 Zn–O"}, "atoms_within_3.5_Å_xyz": "H 0.00 0.00 0.00; Ga -1.07 -0.98 0.57; Zn 1.43 1.15 0.47; O 1.58 1.09 -1.55; O 2.18 -0.50 1.41; O -1.62 1.77 -1.26; O -0.13 2.49 1.11; O -1.66 -0.32 2.18; O 1.03 -2.21 -1.39; O -0.41 -2.68 1.01; O -2.60 -1.28 -0.46; Zn -0.84 1.38 2.67; In 1.89 -2.50 0.37; O -0.77 -0.60 -3.01; In 1.25 -0.93 -2.96; Ga -1.34 3.16 -0.11; In 0.15 2.44 -2.42", "H's_wavenumbers_cm⁻¹": [1976, 715, 647], "formation_energy_eV": {"r²SCAN": 0.69, "HSE06": 0.61, "DD-PBE0": 0.26, "HISS": 0.28, "HSE06, relaxed": 0.58}, "of_which_the_images'_correction_in_r²SCAN_eV": 0.1}, {"charge": "−1", "searched_as": "a hydroxyl beside two trapped electrons", "starting_structures": "99, of which 7 went to another place or bonding, 52 gave electrons to the conduction band and 1 trapped their charge elsewhere in the film", "hydrogen_is": "a hydroxyl", "hydrogen": [{"nearest_O_Å": 1.015, "next_O_Å": 1.52, "between_those_O_Å": 2.53, "nearest_O's_metals": "Ga at 1.83 Å (4 O), Zn at 2.11 Å (5 O), In at 2.47 Å (4 O)", "Bader_charge_e": 0.63}], "trapped_electrons": {"of_the_highest_filled_level": "In with 4 O has 18% (and gains 0.57 e), In with 5 O has 15% (and gains 0.50 e)", "closest_of_those_metals": "In–In at 2.72 Å, against 3.52 in the perfect film"}, "from_the_chosen_site_Å": 2.07, "film's_change": {"furthest_move": "O by 2.16 Å", "move_over_0.5_Å": "5 O, 2 Ga, 2 Zn and 2 In", "bonds_broken": "3 In–O, 1 Ga–O and 3 Zn–O", "bonds_made": "3 In–O, 1 Ga–O and 3 Zn–O"}, "atoms_within_3.5_Å_xyz": "H 0.00 0.00 0.00; O 0.58 -0.64 0.53; O -0.79 1.13 -0.65; Ga -0.63 -1.78 1.31; Zn 2.16 0.54 1.25; O 2.41 0.59 -0.81; Ga -0.60 2.50 0.55; O 0.19 -1.43 -2.21; O 0.58 1.90 1.81; In 0.99 1.88 -1.80; In 2.03 -1.54 -1.26; O -2.05 -2.05 0.15; Zn -2.48 1.03 -1.51; O -1.01 -1.01 2.91; Zn -1.40 -2.37 -1.71; Zn -0.13 0.71 3.30", "H's_wavenumbers_cm⁻¹": [2713, 1319, 1037], "trapped_electrons'_Kohn–Sham_level_eV": {"r²SCAN": -0.59, "HSE06": -1.28, "DD-PBE0": -2.02, "HISS": -1.87, "HSE06, relaxed": -1.36}, "formation_energy_eV": {"r²SCAN": -0.34, "HSE06": -0.66, "DD-PBE0": -1.0, "HISS": -0.89, "HSE06, relaxed": -0.73}, "of_which_the_images'_correction_in_r²SCAN_eV": 0.08, "relaxed_at_+1,_in_r²SCAN_at_the_lower_cutoff": {"over_the_form_given_at_+1_eV": 0.9, "film's_furthest_atom_from_its_first_place_Å": 1.84}}], "level_(+1/−1)_from_the_conduction_edge_eV": {"r²SCAN": 0.33, "HSE06": 0.1, "DD-PBE0": -0.24, "HISS": -0.16, "HSE06, relaxed": 0.05}, "that_level_with_each_form_at_−1_eV": {"searched as H⁻ on metal": {"r²SCAN": 0.85, "HSE06": 0.74, "DD-PBE0": 0.39, "HISS": 0.43, "HSE06, relaxed": 0.7}, "searched as a hydroxyl beside two trapped electrons": {"r²SCAN": 0.33, "HSE06": 0.1, "DD-PBE0": -0.24, "HISS": -0.16, "HSE06, relaxed": 0.05}}, "stable_charge_at_the_conduction_edge,_before_any_hop": {"r²SCAN": "+1", "HSE06": "+1", "DD-PBE0": "−1", "HISS": "−1", "HSE06, relaxed": "+1"}, "those_methods_agree_on_it": false, "notes": ["In the first form at −1, the film doesn't go back once the defect is undone, but in r²SCAN stays 0.25 eV over where it began.", "In the second form at −1, the film doesn't go back once the defect is undone, but in r²SCAN stays 0.25 eV over where it began."], "note_on_the_runs": "A run of rough relaxations has up to four, with the time of all and the steps of the longest.", "run_times": ["rough r²SCAN relaxations of a search, in our DFT code, 57 runs (162 to 163 atoms): 113 to 2,292 s each on 4 vCPUs (AMD EPYC, Intel Xeon).", "relaxations with a learned potential, and not DFT, 2 runs (163 atoms): 5 to 6 s each on one shared H100.", "r²SCAN relaxation and single point, in our DFT code, 5 runs (162 to 163 atoms): 127 to 484 s each on 8 vCPUs (AMD EPYC, Intel Xeon).", "single points in HSE06, DD-PBE0, HISS, with the search for lower states, in our DFT code, 4 runs (162 to 163 atoms): 44 to 79 s each on one H100.", "HSE06 relaxation and single point, in our DFT code, 3 runs (163 atoms): 27 to 28 s each on one H100.", "r²SCAN force constants by finite differences, in our DFT code, 3 runs (163 atoms): 240 to 692 s each on 8 vCPUs (AMD EPYC, Intel Xeon).", "the molecule H₂ in each method, in our DFT code (2 atoms): 46 s on one H200.", "rough r²SCAN relaxations of a search, in our DFT code (162 atoms): 7 s on one H200.", "r²SCAN relaxation and single point, in our DFT code (162 atoms): 12 s on one H200.", "HSE06 relaxation and single point, in our DFT code (162 atoms): 19 s on one H200.", "single points in r²SCAN, HSE06, DD-PBE0, HISS, with the search for lower states, in our DFT code (162 atoms): 110 s on one H200.", "single points in HSE06, with the search for lower states, in our DFT code (162 atoms): 32 s on one H200."]}